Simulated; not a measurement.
{"material": "amorphous Ti₁O₁.₂₂N₀.₅₂ on Si", "family": "amorphous insulators on silicon, germanium and other cubic channels", "design": {"channel": "Si", "host": "Ti", "guest": null, "share": 0.2, "nitrogen": 0.3}, "what": "one periodic stack of amorphous Ti₁O₁.₂₂N₀.₅₂ and Si(001), with two interfaces", "formula": "Ti45N28O64Si88", "method": "A stack is periodic, with two abrupt interfaces on Si(001), and has no native oxide, interlayer, hydrogen or fixed charge. The insulator has just enough extra anions to take the electrons of the faces' cut bonds. The insulator was melted and quenched between the faces by the learned potential PET-MAD, with every mass set to 25 u, under restraints that keep the channel whole, its back bonds free of anions, the anions apart and the film unpolarised. Then r²SCAN relaxed it for up to about eight steps at one k-point, with the channel's inner planes held, and lined up the two sides by the potentials at their atoms. The insulator's edges are medians over 6 cells of the glass alone, which PET-MAD quenched and r²SCAN relaxed. They are from PBE0 with 1/ε∞ of exact exchange, in one snapshot of PET-MAD's zero-point and 300 K vibrations. The channel's edges are HSE06's at r²SCAN's lattice, with the valence edge raised as spin–orbit coupling raises r²SCAN's. The code is our DFT code, but for the channel's lattice and spin–orbit shift and the glass's ε∞, which are VASP's.", "check_against_measurements": {"summary": "This method failed its check, against internal photoemission from one group on 12 channels and photoemission from seven groups on silicon. Between channels, a change in the insulator's conduction edge over the channel's valence edge was 0.68 eV off (root mean square), where 0.5 was allowed and predicting no change gives 0.70. A change of insulator was 0.69 eV off for electrons, against 0.64, and 0.87 for holes, against 0.92. Without silica, both were about twice as far off as predicting no change. Against internal photoemission, the conduction edges of insulators other than silica lay 0.5 eV too low on silicon, on average, and 0.5 eV too high on germanium. Barriers for holes were 0.7 eV too high on average, and Al₂O₃'s and HfO₂'s on silicon 0.9 to 2.3 eV too high. Nine of the alloy channels weren't compared, SiGe among them. The channel's gap, which the barrier for electrons subtracts, is unchecked, as are the density, the permittivity and the bonds.", "properties": {}}, "caveats": ["The potential feels no long-range field, and it sets where the ions near the interface end up, and so the interface's dipole. Melting eight pairs again in r²SCAN moved their mean barriers by up to 0.7 eV, and the standard errors leave that out.", "A stack has a gap if r²SCAN gives it over 0.3 eV at its one k-point. The others are averaged in, and the mean is unsound if they are the majority.", "By our own rule, a cell is partly crystallised if its cations' strongest Bragg peak is over half a perfect crystal's. Glassy ones have 0.15 to 0.4 of it, and some lie between.", "The hybrid's gaps of these glasses can miss those of real films by about 2 eV either way. Silica's is 9.9 eV against a measured 8.9 (Afanas'ev and Stesmans, 2000)."], "against_photoemission": "This very pair wasn't compared. In the check's TiO₂ on Si, the barrier for holes is 1.13 eV above one group's measured value. Nitrogen moves the valence edge, and this design may miss by another amount.", "this_stack": {"electron_barrier_ev": null, "hole_barrier_ev": null, "r2scan_gap_at_one_k_point_ev": 0.018}, "mean_of_all_stacks": {"electron_barrier_ev": null, "hole_barrier_ev": null, "percent_with_a_gap": 0.0}, "partly_crystallised": false, "strongest_bragg_peak_of_the_cations": 0.161, "mean_atom_of_the_channel_faces": {"bonds_to_insulator_anions": 1.938, "bonds_to_insulator_cations": 0.062, "bonds_along_the_face": 0.0, "share_with_under_four_bonds": 0.062}, "largest_force_left_ev_angstrom": 0.093, "quench_ps": 14.1, "structure_from_learned_potential": {"lattice_angstrom": [[10.88, 0.0, 0.0], [0.0, 10.88, 0.0], [0.0, 0.0, 30.867]], "sites_fractional": [["Si", 0.0145, 0.0211, 0.4418], ["Si", 0.2296, 0.2268, 0.4512], ["Si", 0.0128, 0.5067, 0.4326], ["Si", 0.2709, 0.8032, 0.4489], ["Si", 0.4941, 0.0024, 0.443], ["Si", 0.7063, 0.1961, 0.4532], ["Si", 0.5095, 0.5193, 0.4364], ["Si", 0.7153, 0.7201, 0.4342], ["Si", 0.1305, 0.3615, 0.3984], ["Si", 0.369, 0.1279, 0.3996], ["Si", 0.1267, 0.8833, 0.3979], ["Si", 0.3637, 0.6393, 0.4001], ["Si", 0.6245, 0.362, 0.4021], ["Si", 0.8615, 0.1228, 0.4012], ["Si", 0.6121, 0.8747, 0.3957], ["Si", 0.8682, 0.6205, 0.3933], ["Si", 0.9937, 0.2448, 0.3547], ["Si", 0.2505, 0.0033, 0.3527], ["Si", 0.0022, 0.7518, 0.3537], ["Si", 0.2485, 0.5016, 0.355], ["Si", 0.4972, 0.2491, 0.3546], ["Si", 0.7474, 0.9967, 0.3538], ["Si", 0.4929, 0.7477, 0.352], ["Si", 0.7441, 0.4882, 0.353], ["Si", 0.125, 0.125, 0.3084], ["Si", 0.375, 0.375, 0.3084], ["Si", 0.125, 0.625, 0.3084], ["Si", 0.375, 0.875, 0.3084], ["Si", 0.625, 0.125, 0.3084], ["Si", 0.875, 0.375, 0.3084], ["Si", 0.625, 0.625, 0.3084], ["Si", 0.875, 0.875, 0.3084], ["Si", 0.0, 0.0, 0.2643], ["Si", 0.25, 0.25, 0.2643], ["Si", 0.0, 0.5, 0.2643], ["Si", 0.25, 0.75, 0.2643], ["Si", 0.5, 0.0, 0.2643], ["Si", 0.75, 0.25, 0.2643], ["Si", 0.5, 0.5, 0.2643], ["Si", 0.75, 0.75, 0.2643], ["Si", 0.125, 0.375, 0.2203], ["Si", 0.375, 0.125, 0.2203], ["Si", 0.125, 0.875, 0.2203], ["Si", 0.375, 0.625, 0.2203], ["Si", 0.625, 0.375, 0.2203], ["Si", 0.875, 0.125, 0.2203], ["Si", 0.625, 0.875, 0.2203], ["Si", 0.875, 0.625, 0.2203], ["Si", 0.0, 0.25, 0.1762], ["Si", 0.25, 0.0, 0.1762], ["Si", 0.0, 0.75, 0.1762], ["Si", 0.25, 0.5, 0.1762], ["Si", 0.5, 0.25, 0.1762], ["Si", 0.75, 0.0, 0.1762], ["Si", 0.5, 0.75, 0.1762], ["Si", 0.75, 0.5, 0.1762], ["Si", 0.125, 0.125, 0.1322], ["Si", 0.375, 0.375, 0.1322], ["Si", 0.125, 0.625, 0.1322], ["Si", 0.375, 0.875, 0.1322], ["Si", 0.625, 0.125, 0.1322], ["Si", 0.875, 0.375, 0.1322], ["Si", 0.625, 0.625, 0.1322], ["Si", 0.875, 0.875, 0.1322], ["Si", 0.9955, 0.0053, 0.0902], ["Si", 0.2495, 0.2494, 0.0872], ["Si", 0.9998, 0.5003, 0.0862], ["Si", 0.2499, 0.75, 0.0875], ["Si", 0.499, 0.0019, 0.0869], ["Si", 0.7469, 0.2536, 0.0871], ["Si", 0.4937, 0.506, 0.0889], ["Si", 0.753, 0.749, 0.0884], ["Si", 0.1247, 0.3741, 0.042], ["Si", 0.3758, 0.1273, 0.0415], ["Si", 0.1238, 0.8838, 0.0483], ["Si", 0.3687, 0.6238, 0.0413], ["Si", 0.6222, 0.3875, 0.0459], ["Si", 0.8725, 0.1257, 0.0441], ["Si", 0.6271, 0.8743, 0.0453], ["Si", 0.8779, 0.6284, 0.0419], ["Si", 0.0178, 0.2264, 0.0005], ["Si", 0.2272, 0.0168, 0.0005], ["Si", 0.9881, 0.7814, 0.0024], ["Si", 0.2627, 0.4786, 0.9948], ["Si", 0.4797, 0.2839, 0.0022], ["Si", 0.771, 0.977, 0.0009], ["Si", 0.5194, 0.7333, 0.002], ["Si", 0.7267, 0.5274, 0.9994], ["O", 0.1273, 0.1245, 0.9858], ["N", 0.9541, 0.208, 0.86], ["O", 0.2776, 0.4744, 0.7657], ["O", 0.0393, 0.992, 0.9112], ["O", 0.5055, 0.4192, 0.5644], ["N", 0.9667, 0.6945, 0.5473], ["O", 0.1127, 0.6837, 0.7891], ["Ti", 0.6314, 0.4859, 0.5976], ["N", 0.6895, 0.3553, 0.6344], ["Ti", 0.6348, 0.1894, 0.6328], ["O", 0.46, 0.8029, 0.961], ["Ti", 0.4138, 0.898, 0.9147], ["Ti", 0.3251, 0.9136, 0.6917], ["O", 0.0747, 0.5008, 0.6185], ["O", 0.4715, 0.201, 0.6232], ["N", 0.1835, 0.8041, 0.5889], ["Ti", 0.7715, 0.4129, 0.6872], ["N", 0.7417, 0.5888, 0.563], ["O", 0.8769, 0.8761, 0.9889], ["Ti", 0.8315, 0.7061, 0.6774], ["N", 0.9047, 0.3942, 0.5706], ["Ti", 0.3362, 0.7381, 0.6058], ["Ti", 0.0459, 0.878, 0.5322], ["O", 0.8463, 0.5611, 0.718], ["O", 0.7195, 0.2528, 0.8967], ["O", 0.1714, 0.8086, 0.6804], ["Ti", 0.5361, 0.2756, 0.7254], ["N", 0.405, 0.8557, 0.6421], ["Ti", 0.1294, 0.6269, 0.5241], ["Ti", 0.916, 0.7598, 0.8453], ["N", 0.9761, 0.7109, 0.6412], ["O", 0.6305, 0.4195, 0.7186], ["O", 0.298, 0.6012, 0.6501], ["N", 0.2779, 0.2631, 0.5041], ["O", 0.0319, 0.0749, 0.7469], ["O", 0.5366, 0.579, 0.6358], ["Ti", 0.1341, 0.8637, 0.9157], ["Ti", 0.6737, 0.8808, 0.8526], ["Ti", 0.7977, 0.8308, 0.7619], ["Ti", 0.7727, 0.964, 0.6002], ["Ti", 0.0139, 0.1746, 0.6909], ["O", 0.7938, 0.5595, 0.6436], ["O", 0.8574, 0.135, 0.7938], ["N", 0.614, 0.0029, 0.6292], ["O", 0.4157, 0.7753, 0.5557], ["Ti", 0.7954, 0.7269, 0.5338], ["N", 0.6226, 0.1491, 0.6964], ["Ti", 0.8516, 0.365, 0.9177], ["Ti", 0.2993, 0.238, 0.6592], ["O", 0.6389, 0.8129, 0.7975], ["Ti", 0.0503, 0.1673, 0.9083], ["N", 0.7864, 0.4612, 0.956], ["N", 0.031, 0.002, 0.6696], ["O", 0.7844, 0.7646, 0.4772], ["N", 0.5968, 0.0965, 0.4664], ["O", 0.1622, 0.0001, 0.532], ["Ti", 0.0557, 0.3345, 0.5979], ["Ti", 0.9022, 0.5663, 0.5919], ["Ti", 0.2542, 0.3317, 0.8474], ["O", 0.7651, 0.9833, 0.7329], ["N", 0.9618, 0.2581, 0.9505], ["O", 0.1144, 0.1277, 0.4565], ["O", 0.539, 0.8383, 0.8793], ["Ti", 0.1459, 0.3822, 0.7487], ["N", 0.3826, 0.9082, 0.4702], ["Ti", 0.9713, 0.6164, 0.7544], ["N", 0.1341, 0.2759, 0.8029], ["Ti", 0.0653, 0.9177, 0.7198], ["N", 0.1901, 0.7772, 0.4979], ["O", 0.7894, 0.2459, 0.4949], ["O", 0.7157, 0.0265, 0.9551], ["Ti", 0.0392, 0.1219, 0.8061], ["O", 0.5598, 0.2289, 0.963], ["Ti", 0.321, 0.896, 0.5299], ["O", 0.1941, 0.2498, 0.8933], ["O", 0.2312, 0.9253, 0.7488], ["Ti", 0.3705, 0.4146, 0.5281], ["Ti", 0.4366, 0.5346, 0.6787], ["Ti", 0.2559, 0.6114, 0.8013], ["O", 0.2289, 0.2603, 0.6021], ["O", 0.6164, 0.617, 0.4514], ["N", 0.1617, 0.2741, 0.6996], ["O", 0.7806, 0.8669, 0.6529], ["O", 0.2574, 0.9425, 0.9552], ["O", 0.2602, 0.5272, 0.5472], ["Ti", 0.6216, 0.1264, 0.922], ["Ti", 0.5058, 0.7645, 0.7588], ["O", 0.8688, 0.897, 0.8147], ["Ti", 0.0585, 0.864, 0.6278], ["O", 0.6867, 0.7693, 0.7172], ["O", 0.0029, 0.4536, 0.7769], ["O", 0.0748, 0.7596, 0.9601], ["O", 0.0393, 0.2073, 0.5514], ["Ti", 0.4747, 0.1645, 0.8052], ["N", 0.3179, 0.0689, 0.6667], ["N", 0.9835, 0.4678, 0.8847], ["O", 0.1346, 0.999, 0.8249], ["O", 0.4078, 0.008, 0.8135], ["O", 0.8613, 0.6664, 0.7994], ["O", 0.6694, 0.0543, 0.8589], ["O", 0.4696, 0.0513, 0.9149], ["N", 0.633, 0.2178, 0.7824], ["O", 0.7891, 0.78, 0.8807], ["O", 0.9564, 0.9348, 0.5837], ["Ti", 0.1227, 0.6187, 0.6597], ["O", 0.7744, 0.1401, 0.5874], ["O", 0.6223, 0.6322, 0.9874], ["O", 0.4119, 0.2752, 0.8431], ["N", 0.3693, 0.7487, 0.7963], ["O", 0.403, 0.2135, 0.7564], ["O", 0.0971, 0.5472, 0.7105], ["O", 0.0625, 0.7285, 0.8786], ["O", 0.4684, 0.6304, 0.7249], ["Ti", 0.9709, 0.3777, 0.8325], ["O", 0.7255, 0.8655, 0.5592], ["Ti", 0.6438, 0.9422, 0.6874], ["Ti", 0.7611, 0.2092, 0.8367], ["Ti", 0.2805, 0.9089, 0.808], ["Ti", 0.432, 0.0232, 0.6167], ["O", 0.2766, 0.8605, 0.8781], ["N", 0.2315, 0.5107, 0.8542], ["Ti", 0.7631, 0.1581, 0.7423], ["Ti", 0.1188, 0.5617, 0.8975], ["O", 0.3732, 0.379, 0.9843], ["O", 0.8046, 0.3733, 0.8293], ["O", 0.197, 0.5253, 0.9505], ["O", 0.4858, 0.9029, 0.7231], ["O", 0.9677, 0.9481, 0.4858], ["N", 0.3633, 0.0466, 0.5622], ["O", 0.4099, 0.3618, 0.6854], ["N", 0.8634, 0.2672, 0.7107], ["Ti", 0.2251, 0.1551, 0.549], ["N", 0.9384, 0.7853, 0.7279], ["Ti", 0.8695, 0.2408, 0.5477], ["O", 0.4369, 0.4681, 0.4789], ["N", 0.0715, 0.542, 0.4792], ["O", 0.9838, 0.2442, 0.6366]]}, "structure_after_r2scan": {"lattice_angstrom": [[10.88, 0.0, 0.0], [0.0, 10.88, 0.0], [0.0, 0.0, 30.867]], "sites_fractional": [["Si", 0.0241, 0.0178, 0.4418], ["Si", 0.2374, 0.2245, 0.4494], ["Si", 0.0153, 0.5056, 0.4298], ["Si", 0.2823, 0.8008, 0.4477], ["Si", 0.5037, 0.0013, 0.4415], ["Si", 0.7187, 0.196, 0.452], ["Si", 0.517, 0.5192, 0.4354], ["Si", 0.7229, 0.7174, 0.4333], ["Si", 0.1353, 0.3605, 0.3975], ["Si", 0.3743, 0.1259, 0.3988], ["Si", 0.1332, 0.8794, 0.3979], ["Si", 0.3695, 0.6375, 0.3997], ["Si", 0.6292, 0.3607, 0.4019], ["Si", 0.8689, 0.1182, 0.4011], ["Si", 0.6202, 0.8724, 0.3954], ["Si", 0.8708, 0.6195, 0.3911], ["Si", 0.9959, 0.2443, 0.3544], ["Si", 0.2522, 0.0037, 0.3524], ["Si", 0.0045, 0.7529, 0.3532], ["Si", 0.2508, 0.5028, 0.3545], ["Si", 0.4997, 0.25, 0.3544], ["Si", 0.75, 0.9973, 0.3534], ["Si", 0.4961, 0.7492, 0.3518], ["Si", 0.744, 0.4875, 0.3522], ["Si", 0.125, 0.125, 0.3084], ["Si", 0.375, 0.375, 0.3084], ["Si", 0.125, 0.625, 0.3084], ["Si", 0.375, 0.875, 0.3084], ["Si", 0.625, 0.125, 0.3084], ["Si", 0.875, 0.375, 0.3084], ["Si", 0.625, 0.625, 0.3084], ["Si", 0.875, 0.875, 0.3084], ["Si", 0.0, 0.0, 0.2643], ["Si", 0.25, 0.25, 0.2643], ["Si", 0.0, 0.5, 0.2643], ["Si", 0.25, 0.75, 0.2643], ["Si", 0.5, 0.0, 0.2643], ["Si", 0.75, 0.25, 0.2643], ["Si", 0.5, 0.5, 0.2643], ["Si", 0.75, 0.75, 0.2643], ["Si", 0.125, 0.375, 0.2203], ["Si", 0.375, 0.125, 0.2203], ["Si", 0.125, 0.875, 0.2203], ["Si", 0.375, 0.625, 0.2203], ["Si", 0.625, 0.375, 0.2203], ["Si", 0.875, 0.125, 0.2203], ["Si", 0.625, 0.875, 0.2203], ["Si", 0.875, 0.625, 0.2203], ["Si", 0.0, 0.25, 0.1762], ["Si", 0.25, 0.0, 0.1762], ["Si", 0.0, 0.75, 0.1762], ["Si", 0.25, 0.5, 0.1762], ["Si", 0.5, 0.25, 0.1762], ["Si", 0.75, 0.0, 0.1762], ["Si", 0.5, 0.75, 0.1762], ["Si", 0.75, 0.5, 0.1762], ["Si", 0.125, 0.125, 0.1322], ["Si", 0.375, 0.375, 0.1322], ["Si", 0.125, 0.625, 0.1322], ["Si", 0.375, 0.875, 0.1322], ["Si", 0.625, 0.125, 0.1322], ["Si", 0.875, 0.375, 0.1322], ["Si", 0.625, 0.625, 0.1322], ["Si", 0.875, 0.875, 0.1322], ["Si", 0.9961, 0.0051, 0.0898], ["Si", 0.2498, 0.2492, 0.0868], ["Si", 0.9997, 0.5007, 0.0861], ["Si", 0.25, 0.7502, 0.0873], ["Si", 0.4994, 0.0016, 0.0866], ["Si", 0.7472, 0.2534, 0.0871], ["Si", 0.4947, 0.5047, 0.0885], ["Si", 0.7537, 0.7492, 0.0881], ["Si", 0.1248, 0.3744, 0.0415], ["Si", 0.3772, 0.1275, 0.0404], ["Si", 0.1246, 0.884, 0.0475], ["Si", 0.3697, 0.6245, 0.041], ["Si", 0.6238, 0.3864, 0.0449], ["Si", 0.873, 0.1262, 0.0435], ["Si", 0.6272, 0.874, 0.0446], ["Si", 0.8786, 0.6291, 0.041], ["Si", 0.0195, 0.2258, 0.9998], ["Si", 0.2276, 0.0177, 0.9999], ["Si", 0.9875, 0.7843, 0.0018], ["Si", 0.2646, 0.4788, 0.9955], ["Si", 0.4801, 0.2853, 0.0012], ["Si", 0.7718, 0.9773, 0.001], ["Si", 0.5221, 0.7309, 0.0017], ["Si", 0.728, 0.5274, 0.9991], ["O", 0.1274, 0.1237, 0.9831], ["N", 0.966, 0.2053, 0.8588], ["O", 0.2966, 0.4711, 0.7668], ["O", 0.0454, 0.9902, 0.9079], ["O", 0.5208, 0.4221, 0.5628], ["N", 0.9875, 0.692, 0.5471], ["O", 0.1316, 0.6797, 0.7881], ["Ti", 0.6492, 0.4855, 0.5954], ["N", 0.712, 0.3559, 0.6312], ["Ti", 0.6582, 0.1888, 0.632], ["O", 0.4621, 0.8001, 0.9602], ["Ti", 0.4201, 0.8976, 0.9145], ["Ti", 0.3468, 0.9185, 0.692], ["O", 0.095, 0.4964, 0.619], ["O", 0.4972, 0.1996, 0.6204], ["N", 0.2065, 0.8129, 0.5878], ["Ti", 0.7891, 0.4136, 0.6855], ["N", 0.7645, 0.5861, 0.5619], ["O", 0.8772, 0.8781, 0.9866], ["Ti", 0.8541, 0.7071, 0.6762], ["N", 0.9293, 0.3933, 0.5689], ["Ti", 0.3565, 0.7417, 0.6059], ["Ti", 0.0683, 0.8785, 0.5325], ["O", 0.8678, 0.558, 0.7166], ["O", 0.73, 0.2526, 0.8952], ["O", 0.1927, 0.8057, 0.6793], ["Ti", 0.5587, 0.2729, 0.7254], ["N", 0.425, 0.8586, 0.6419], ["Ti", 0.1423, 0.6224, 0.5204], ["Ti", 0.9325, 0.7647, 0.8435], ["N", 0.0006, 0.7077, 0.6398], ["O", 0.6437, 0.4228, 0.7146], ["O", 0.3202, 0.6015, 0.6483], ["N", 0.293, 0.2581, 0.5019], ["O", 0.0471, 0.076, 0.7456], ["O", 0.5596, 0.5795, 0.6349], ["Ti", 0.1406, 0.8635, 0.9156], ["Ti", 0.6747, 0.8837, 0.8525], ["Ti", 0.8207, 0.8299, 0.7608], ["Ti", 0.7945, 0.9622, 0.5985], ["Ti", 0.0354, 0.1747, 0.6896], ["O", 0.8169, 0.5597, 0.6423], ["O", 0.871, 0.1326, 0.7927], ["N", 0.6372, 0.0013, 0.627], ["O", 0.4341, 0.7712, 0.5553], ["Ti", 0.8172, 0.7232, 0.5321], ["N", 0.6414, 0.1457, 0.6945], ["Ti", 0.8575, 0.3683, 0.917], ["Ti", 0.319, 0.241, 0.6585], ["O", 0.6591, 0.8199, 0.796], ["Ti", 0.0579, 0.1667, 0.9087], ["N", 0.7907, 0.4617, 0.9552], ["N", 0.0632, 0.0032, 0.6693], ["O", 0.7979, 0.7597, 0.4755], ["N", 0.6069, 0.0973, 0.4635], ["O", 0.1849, 0.0004, 0.5279], ["Ti", 0.0778, 0.3329, 0.5969], ["Ti", 0.9254, 0.5643, 0.5922], ["Ti", 0.2661, 0.331, 0.848], ["O", 0.7884, 0.9825, 0.7307], ["N", 0.9663, 0.2601, 0.949], ["O", 0.1205, 0.1285, 0.4551], ["O", 0.5425, 0.8332, 0.8782], ["Ti", 0.1652, 0.3808, 0.7493], ["N", 0.3943, 0.9048, 0.4683], ["Ti", 0.9902, 0.614, 0.7538], ["N", 0.1476, 0.2756, 0.8028], ["Ti", 0.0878, 0.9179, 0.7208], ["N", 0.206, 0.7727, 0.4972], ["O", 0.8048, 0.2427, 0.4938], ["O", 0.7162, 0.0313, 0.9552], ["Ti", 0.0525, 0.1201, 0.8056], ["O", 0.5584, 0.2365, 0.9598], ["Ti", 0.3408, 0.894, 0.5292], ["O", 0.201, 0.2507, 0.8932], ["O", 0.2502, 0.923, 0.7478], ["Ti", 0.3835, 0.4103, 0.5272], ["Ti", 0.4608, 0.5337, 0.6778], ["Ti", 0.2731, 0.6082, 0.802], ["O", 0.2517, 0.2603, 0.5999], ["O", 0.622, 0.6175, 0.4512], ["N", 0.1822, 0.2743, 0.6988], ["O", 0.8064, 0.8674, 0.6512], ["O", 0.2614, 0.9442, 0.9541], ["O", 0.2671, 0.5168, 0.5448], ["Ti", 0.626, 0.132, 0.9216], ["Ti", 0.5243, 0.7647, 0.7588], ["O", 0.9112, 0.8976, 0.8092], ["Ti", 0.0834, 0.8635, 0.628], ["O", 0.7111, 0.769, 0.7154], ["O", 0.0203, 0.4528, 0.7768], ["O", 0.073, 0.7626, 0.9585], ["O", 0.06, 0.2046, 0.5502], ["Ti", 0.4902, 0.1653, 0.804], ["N", 0.3465, 0.0728, 0.6664], ["N", 0.9914, 0.469, 0.8833], ["O", 0.1558, 0.0032, 0.8226], ["O", 0.4276, 0.0051, 0.8116], ["O", 0.8764, 0.6703, 0.7971], ["O", 0.6754, 0.0563, 0.8566], ["O", 0.477, 0.0503, 0.9127], ["N", 0.6484, 0.2183, 0.7807], ["O", 0.8015, 0.792, 0.8767], ["O", 0.9802, 0.9323, 0.5835], ["Ti", 0.1455, 0.6159, 0.6599], ["O", 0.7994, 0.139, 0.5853], ["O", 0.6231, 0.63, 0.9851], ["O", 0.4233, 0.2748, 0.8416], ["N", 0.3866, 0.7472, 0.7952], ["O", 0.4209, 0.2121, 0.7545], ["O", 0.1195, 0.5451, 0.7107], ["O", 0.0762, 0.7278, 0.8767], ["O", 0.4875, 0.6328, 0.7235], ["Ti", 0.9853, 0.3765, 0.8321], ["O", 0.7494, 0.8631, 0.5573], ["Ti", 0.6664, 0.9422, 0.6868], ["Ti", 0.775, 0.208, 0.8356], ["Ti", 0.2995, 0.9069, 0.8094], ["Ti", 0.4564, 0.0231, 0.6156], ["O", 0.2861, 0.8612, 0.8764], ["N", 0.2409, 0.5096, 0.8544], ["Ti", 0.7816, 0.1566, 0.7406], ["Ti", 0.1272, 0.5623, 0.8973], ["O", 0.3736, 0.3796, 0.9831], ["O", 0.8188, 0.3708, 0.8275], ["O", 0.2002, 0.5271, 0.9506], ["O", 0.5079, 0.9026, 0.7225], ["O", 0.9832, 0.9449, 0.4867], ["N", 0.3846, 0.0416, 0.561], ["O", 0.4275, 0.3622, 0.683], ["N", 0.8803, 0.2677, 0.7083], ["Ti", 0.2449, 0.1525, 0.5475], ["N", 0.9605, 0.7829, 0.7256], ["Ti", 0.8912, 0.2395, 0.5457], ["O", 0.4439, 0.4669, 0.4777], ["N", 0.0773, 0.5453, 0.4754], ["O", 0.0066, 0.2384, 0.6349]]}, "definitions": "The barrier for holes is the channel's valence edge less the insulator's, and that for electrons is the insulator's conduction edge less the channel's. By our own rule, the glass's valence edge passes over one filled level for every 20 anions, which in oxides usually puts it 0.2 to 0.7 eV under the highest, and with nitrogen can put it further. Its conduction edge passes over up to as many empty levels that are spread over fewer than ten atoms.", "notes_on_the_results": {"why_null": "Most of this design's stacks have no gap, so charge can cross their interfaces and pin the line-up. The mean barriers are left null, as are those of each stack with no gap."}, "run_times": ["r²SCAN and HSE06 on the channel's crystal in our DFT code (8 atoms): 26 s on 16 vCPUs (Intel Xeon).", "melt, quench and vibrations of the glass with PET-MAD, 6 runs (107 atoms): 1,959 to 2,448 s each on 4 vCPUs (AMD EPYC).", "r²SCAN relaxation of the glass in our DFT code, 6 runs (107 atoms): 174 to 356 s each on 16 vCPUs (AMD EPYC).", "levels of the glass in our DFT code, once with HSE06 and twice with dielectric-dependent PBE0, 6 runs (107 atoms): 289 to 565 s each on 16 vCPUs (AMD EPYC).", "melt and quench of the insulator on the channel with PET-MAD, 10 runs (225 atoms): 580 to 1,264 s each on 16 vCPUs (AMD EPYC, Intel Xeon).", "r²SCAN relaxation of the stack in our DFT code, 10 runs (225 atoms): 143 to 339 s each on 16 vCPUs (AMD EPYC, Intel Xeon)."]}